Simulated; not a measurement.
{"formula": "Cu2MnSnTeSe3", "space_group": "Cm", "property": "orbital make-up of the electronic states", "method": {"name": "r²SCAN+rVV10, with Löwdin's projections of the states", "program": "our DFT code", "known_error": "In our tests on 61 crystals, our DFT code and VASP agreed within 0.05 eV on a centre and 1 point on a share nine times in ten, but another choice of orbitals often changes a share by 10 to 60% of itself, and typically moves a centre by 0.1 eV, or by 0.3 for an early metal's d and 0.7 for a metal's p."}, "notes": ["Our DFT code projects the states on free atoms' orbitals, made orthogonal by Löwdin's method, and our own script averages over energy, so counts and shares are approximate.", "A shell's centre is the mean energy of the middle 80% of its filled states, over all its element's atoms, and its marks are the means around their 10% and 90% points. Its count includes its share of the bonds, so a formally empty shell has one too.", "Energies are from the valence-band top, and states are counted down to −12 eV, or −17 for Sn 5s, Sn 5p, Te 5s, Te 5p and Se 4p. A shell may have gaps between its marks, so its centre is a mean and needn't be a level. Weight in a distant band can pull a mark far out, and the centre too.", "The shares of the highest filled and the lowest empty state are means over any states that are degenerate with them. Those within 0.3 eV can differ, since a flatter band nearby can outweigh that state.", "The rest of the states lies in shells that aren't named, such as most elements' outer s, or in no orbital, as between the atoms. Most metals' empty p shells aren't projected on, so their neighbours' counts and shares take in part of that weight.", "These states are calculated without spin–orbit coupling, which would split Se 4p, Sn 5p and Te 5p.", "The remaining notes are on the crystal's structure and ground state.", "r²SCAN+rVV10 can choose the wrong magnetic order, or give one to a crystal that really has none."], "caution": "The crystal's structure or ground state is in some doubt; see the notes after the results.", "values": {"filled_shells": {"Cu 3d": {"electrons_per_atom": 9.8, "centre_eV": -2.05, "lower_mark_eV": -3.7, "upper_mark_eV": -0.9}, "Mn 3d": {"electrons_per_atom": 5.3, "centre_eV": -3.44, "lower_mark_eV": -4.7, "upper_mark_eV": -1.8}, "Sn 5s": {"electrons_per_atom": 1.4, "centre_eV": -8.43, "lower_mark_eV": -13.8, "upper_mark_eV": -4.4}, "Sn 5p": {"electrons_per_atom": 2.1, "centre_eV": null, "lower_mark_eV": null, "upper_mark_eV": -1.7}, "Te 5s": {"electrons_per_atom": 1.8, "centre_eV": -11.71, "lower_mark_eV": -11.9, "upper_mark_eV": -7.7}, "Te 5p": {"electrons_per_atom": 4.6, "centre_eV": -3.16, "lower_mark_eV": -5.4, "upper_mark_eV": -0.7}, "Se 4p": {"electrons_per_atom": 4.8, "centre_eV": -3.76, "lower_mark_eV": -5.7, "upper_mark_eV": -1.0}}, "shares_within_0.3_eV_of_the_valence_band_top_percent": {"Cu 3d": 36, "Se 4p": 33, "Te 5p": 19, "Mn 3d": 8, "Sn 5p": 1, "the rest": 3}, "shares_within_0.3_eV_of_the_conduction_band_bottom_percent": {"Se 4p": 28, "Sn 5s": 19, "Mn 3d": 12, "Te 5p": 11, "Cu 3d": 7, "Te 5s": 2, "Sn 5p": 1, "the rest": 19}, "shares_of_the_highest_filled_state_percent": {"Se 4p": 33, "Cu 3d": 33, "Te 5p": 20, "Mn 3d": 9, "Sn 5p": 1, "the rest": 3}, "shares_of_the_lowest_empty_state_percent": {"Se 4p": 23, "Sn 5s": 21, "Te 5p": 9, "Mn 3d": 8, "Te 5s": 4, "Cu 3d": 3, "Sn 5p": 1, "the rest": 31}}, "structure": {"cell": {"a": 8.263, "b": 8.247, "c": 7.08, "beta": 125.23}, "sites": [["Cu", "4b", 0, 0.2373, 0], ["Mn", "2a", 0.5012, 0, 0.5307], ["Sn", "2a", 0.0159, 0, 0.5142], ["Te", "2a", 0.6082, 0, 0.2331], ["Se", "2a", 0.1284, 0, 0.241], ["Se", "4b", 0.1432, 0.2508, 0.7851]], "relaxed_in": "r²SCAN+rVV10", "starting_structure": "a calculated one from the Open Quantum Materials Database"}, "ground_state": {"method": "r²SCAN+rVV10", "program": "our DFT code", "energy_above_hull_meV_per_atom": 41, "magnetic_order": "antiferromagnetic"}, "notes_on_the_results": {"notes": ["Part of Sn 5p lies far down, among the s bands, which pull its lower mark down to −13.5 eV, and can pull its centre too, which comes out at −5.41 eV, so neither is given as a value.", "The remaining notes are on the crystal's structure and ground state.", "The ground state's band edges weren't searched for again with spin–orbit coupling, so its gap with that may be too wide.", "Calculated moments can open a gap as narrow as this crystal's in one that is really a metal, as r²SCAN's do in TaSe₂, though a real gap may also be wider."]}, "run_times": {"this_property": ["Our DFT code, r²SCAN+rVV10 single point with density of states (16 atoms, 90 k-points, 594-point k-mesh for the density of states, spin-polarised): 19 min on 16 vCPUs (AMD EPYC)."]}}